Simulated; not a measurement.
{"formula": "Pd", "space_group": "Fm-3m", "property": "the elastic constants, and the bulk, shear and Young's moduli", "method": {"name": "small strains, starting from the crystal as relaxed in r²SCAN", "program": "our DFT code", "run_in": "r²SCAN", "as_run": ["Our DFT code strained the relaxed crystal, in r²SCAN."], "in_general": "The cell is strained slightly along each independent direction, its atoms are relaxed, and the elastic constants are read from the stresses, in the ground state's own method and magnetic order. The moduli are Hill's means for a dense polycrystal at 0 K. They say how a perfect crystal gives at first, and nothing of when it yields or breaks. Our DFT code, VASP or ABINIT gives the forces and stresses, and our own scripts fit the constants to them. Outside our DFT code they also relax the atoms, and they correct VASP's stress for its cutoff."}, "notes": ["Our DFT code strained the relaxed crystal, in r²SCAN."], "structure": {"cell": {"a": 3.912}, "sites": [["Pd", "4a", 0, 0, 0]], "relaxed_in": "r²SCAN", "starting_structure": "a measured one from the Crystallography Open Database"}, "values": {"bulk_modulus_in_GPa": 184, "shear_modulus_in_GPa": 58, "Young's_modulus_in_GPa": 157}, "notes_on_the_results": {"notes": ["Elastic constants in GPa (atoms relaxed under strains of about 2%): C₁₁ = 235, C₁₂ = 159, C₄₄ = 76.5.", "A polycrystal, by Hill's mean: bulk modulus 184 GPa, shear modulus 57.7 GPa, Young's modulus 157 GPa, Poisson's ratio 0.36."]}, "run_times": {"this_calculation": ["Our DFT code, r²SCAN relaxation in a fixed cell for the elastic constants, 2 runs (1 atom, 29×29×29 k-mesh, spin-polarised, 1 step): 32 to 33 s each on 16 vCPUs.", "Our DFT code, r²SCAN relaxation in a fixed cell for the elastic constants (1 atom, 29×29×29 k-mesh, spin-polarised, 1 step): 16 s on 4 vCPUs (AMD EPYC).", "Together these used 18 vCPU-minutes."]}}